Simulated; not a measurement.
{"formula": "CsCl", "space_group": "Pm-3m", "property": "a first look at the mean thermal expansion and, from orthorhombic up, each axis's", "method": {"name": "quasi-harmonic phonons in a learned potential, starting from the crystal as relaxed in r²SCAN+rVV10", "program": "the learned potential PET-OMAD", "settings": {"potential": "PET-OMAD"}, "run_in": "PET-OMAD", "by_quantity": ["bulk modulus: PET-OMAD, Reuss's bound at 300 K, on a structure that the potential relaxed and DFT didn't", "Grüneisen parameter, linear thermal expansion: PET-OMAD, quasi-harmonic to first order, on a structure that the potential relaxed and DFT didn't, at 300 K", "heat capacity: PET-OMAD, quasi-harmonic to first order, at constant pressure, on a structure that the potential relaxed and DFT didn't, at 300 K"], "in_general": "The potential, not DFT, relaxes the crystal, whose phonons are calculated with it pulled and pushed. Grüneisen's relation gives the expansion, at the volume of 0 K. A potential's phonons can change erratically with strain. Which axis expands most is often wrong. The potential gives the forces and stresses. Our own scripts relax the crystal and take its compliance and force constants by finite differences, phonopy interpolates those, and the scripts sum over the modes.", "caveats": ["This first-order formula was chosen here over the full quasi-harmonic one because it matched measured expansions better, and this crystal may have been among those compared."]}, "structure": {"cell": {"a": 4.085}, "sites": [["Cs", "1a", 0, 0, 0], ["Cl", "1b", 0.5, 0.5, 0.5]], "relaxed_in": "r²SCAN+rVV10", "starting_structure": "a measured one from the Crystallography Open Database"}, "values": {"mean_linear_thermal_expansion_at_300_K_by_a_learned_potential_in_10⁻⁶/K": 54.2, "mean_linear_thermal_expansion_from_300_to_1000_K_by_a_learned_potential_in_10⁻⁶/K": null, "mean_Grüneisen_parameter_at_300_K_by_a_learned_potential": 2.34, "thermal_pressure_coefficient_at_300_K_by_a_learned_potential_in_MPa/K": 2.82, "Reuss_bulk_modulus_at_300_K_by_a_learned_potential_in_GPa": "14.0 (and 18.1 at 0 K without vibrations)", "heat_capacity_at_constant_pressure_at_300_K_by_a_learned_potential_in_J/(K·mol_of_atoms)": 27.4, "thermal_expansion_along_a_at_300_K_by_a_learned_potential_in_10⁻⁶/K": 54.2, "thermal_expansion_along_b_at_300_K_by_a_learned_potential_in_10⁻⁶/K": 54.2, "thermal_expansion_along_c_at_300_K_by_a_learned_potential_in_10⁻⁶/K": 54.2}, "notes_on_the_results": {"notes": ["Thermal expansion, quasi-harmonic to first order, in the learned potential PET-OMAD, which learned PBEsol. The potential itself relaxed the crystal, to 33.53 Å³ per atom, and every value here is for that structure, which DFT didn't relax. The phonons are on a dense mesh, with the crystal pulled and pushed a little. It leaves out electrons, spins, defects, melting and other changes of phase, and any anharmonicity beyond the modes' shift with strain.", "At 300 K the mean linear coefficient is 54.2 × 10⁻⁶/K. The mean coefficient is 49.1 at 100 K and 53.3 at 200 K. By 400 K its mean length has changed by over 1.7%, beyond which this first-order theory isn't trusted. At face value, and if the crystal stays solid, it gives an average of 54.7 from 300 to 1000 K, which isn't counted as a result. The modes and the stiffness are kept as at 0 K, so a real crystal's coefficient usually rises further when hot.", "At 300 K the coefficient is the mean Grüneisen parameter, 2.34, times the heat capacity, 1.21 J/(K cm³), over three times the bulk modulus, 17.4 GPa by Reuss's bound, all at the volume that zero-point motion gives at 0 K. The first two multiply to the thermal pressure coefficient, by which the pressure rises at fixed volume: 2.82 MPa/K.", "The lower half of the modes, at 50 cm⁻¹ on average and with 95% of their kinetic energy on Cs, have a Grüneisen parameter of 2.18, and add 25.4 × 10⁻⁶/K to the mean coefficient. For the upper half (106 cm⁻¹, 95% on Cl) those are 2.51 and 28.8.", "Zero-point motion changes the static crystal's volume by +0.89%, and warming to 300 K by a further +4.19%. That takes the bulk modulus from the static crystal's 18.1 GPa to 14.0. The heat capacity at 300 K is 24.6 J/(K·mol of atoms) at constant volume, and 27.4 at constant pressure."]}, "run_times": {"this_calculation": ["The learned potential PET-OMAD, relaxation (2 atoms): 9 s on 4 vCPUs (AMD EPYC).", "The learned potential PET-OMAD, relaxation, and quasi-harmonic phonons in supercells (2-atom unit cell): 24 s on 4 vCPUs (AMD EPYC).", "Together these used 2.2 vCPU-minutes."]}}